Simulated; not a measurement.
{"formula": "NbCoRu", "space_group": "P6_3/mmc", "property": "magnetocrystalline anisotropy and orbital moments", "method": {"name": "r²SCAN with spin–orbit coupling, in the projected form, by second variation, summed by tetrahedra", "program": "dft", "known_error": "On 20 ferromagnetic metals in our tests, given their measured structures and orders, it had the measured easy direction for 16 and the anisotropy constant within a factor of two for 10, but another order can reverse its sign. r²SCAN has no unique form for spins that can tilt. On 60 random magnets with small cells, in the DFT code but with smearing, older PAW data and coarser k-meshes, the spin–orbit part in its multicollinear form, which we trust less, differed from the projected form's by a median of 21%, and had the other sign for 6. In the projected form, second variation came within 10% of self-consistent runs for 56 of the 58 of those that had both."}, "notes": ["In the calculated order, spins are opposed in all of the Co–Co pairs at 3.60 Å and in none at 4.23 Å. The real crystal's pattern can be another.", "The anisotropy is for 0 K, and includes the dipolar energy. We haven't tested the orbital moments against measurements.", "The remaining notes are on the crystal's structure and ground state.", "r²SCAN puts the magnetic metals Cr, Fe and Co too low in energy beside many of their compounds, so one that has been made can seem unstable, most of all where that element is among its competing phases.", "r²SCAN can give a metal moments that are too large, or that the real one lacks, and can choose the wrong order."], "structure": {"cell": {"a": 4.227, "c": 5.301}, "sites": [["Nb", "2c", "1/3", "2/3", 0.25], ["Co", "2d", "1/3", "2/3", 0.75], ["Ru", "2a", 0, 0, 0]], "relaxed_in": "r²SCAN", "starting_structure": "a calculated one from the Open Quantum Materials Database"}, "values": {"anisotropy_constant_MJ_per_m3": -0.72, "anisotropy_energy_meV_per_magnetic_atom": -0.18, "easy_plane_at_right_angles_to": "c", "direction_is_clear_of_the_k_point_error": true, "orbital_moments_μB": {"spins along c": {"Nb": -0.006, "Co": 0.01}, "spins along a": {"Nb": -0.003, "Co": 0.034}}}, "ground_state": {"method": "r²SCAN", "program": "dft", "energy_above_hull_meV_per_atom": 36, "magnetic_order": "antiferromagnetic"}, "notes_on_the_results": {"notes": ["Spin–orbit coupling is added to the collinear state by second variation. In r²SCAN the spin moments within atomic spheres are Nb ±0.10, Co ±0.71 μB.", "The spins lie in the plane at right angles to c. Along c they cost 0.183 meV per magnetic atom more, so K = −0.72 MJ/m³, to within about 0.07 from the k-points and how they are summed.", "In meV per magnetic atom, the energy along a less that along c is made of −0.148 from spin–orbit coupling in second variation with smearing, −0.037 from removing the smearing and +0.001 from the dipolar fields between the atoms (without a sample's shape). Half the change in each element's spin–orbit energy is Nb +0.050, Co −0.083, Ru −0.106. That splits what two elements cause together equally between them, and would add up to the first part if second order were exact.", "Orbital moments are means over a site's atoms, projected on orthogonalised (Löwdin) atomic orbitals, in second variation, and positive where parallel to the atom's spin.", "The dipolar part is summed over the spin density of the run without spin–orbit coupling. It leaves out each atom's field on itself, taking an atom to be all the points that lie nearest to it.", "In its projected form, r²SCAN sees the spin density only along the direction that is being tested, so a tilt of the spins away from that direction has no exchange field.", "The finest k-mesh has 15,309 points. The directions' energies are summed on it by tetrahedra, which have no smearing but converge more slowly with the k-mesh. The density, the spin and orbital moments and the elements' shares have a Gaussian smearing of 0.1 eV. The PAW data and the cutoff, of 561 eV, are the defaults of the DFT code."]}, "run_times": {"this_property": ["r²SCAN single point (6 atoms, 567 k-points, spin-polarised): 16 s on 4 vCPUs (Intel Xeon).", "NumPy and SciPy, dipolar sum over the spin density: 2 s on 4 vCPUs (Intel Xeon).", "r²SCAN single point with force-theorem magnetic anisotropy, continued from the converged state, 2 runs (6 atoms, 567 k-points, spin-polarised): 2.1 min (4,536-point k-mesh for the non-self-consistent bands) and 3.6 min (15,309-point k-mesh for the non-self-consistent bands) on 4 vCPUs (Intel Xeon).", "Together these used 24 vCPU-minutes."]}}